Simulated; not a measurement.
{"material": "amorphous Tm₀.₇Sr₀.₃O₁.₃₅ on GaN", "family": "amorphous insulators on GaN and silicon carbide", "design": {"channel": "GaN", "host": "Tm", "guest": "Sr", "share": 0.3, "nitrogen": 0}, "what": "one periodic stack of amorphous Tm₀.₇Sr₀.₃O₁.₃₅ and GaN(0001), with two interfaces", "formula": "Ga120Sr13Tm30H18N120O67", "method": "Quenched from the melt with the learned potential PET-MAD, and partly relaxed in r²SCAN (our DFT code) with the channel's inner planes held. The barriers use this stack's line-up, HSE06 edges for the channel, and dielectric-dependent PBE0 edges for the vibrating glass. The channel is two mirrored halves, whose backs are capped with hydrogen and face each other across a gap.", "check_against_measurements": {"summary": "Barriers for holes were compared with 18 photoemission values from three groups, mostly of simple oxides on GaN. A change of insulator within one group's values was 0.63 eV off, against 1.03 eV for predicting no change, but among the metal oxides alone it was hardly better than predicting no change. Barriers for electrons failed the same check (1.6 eV off, no better than no change), and oxynitrides, the interface's own dipole and the other properties are unchecked.", "properties": {"barrier for holes": {"bar": "missed, with an error in a change of 0.63 eV, where 0.5 was allowed and predicting no change gives 1.03", "least_change_taken_as_resolved": "0.65 eV"}}, "failed": {"barrier for electrons": "an error in a change of 1.63 eV, against a bar of 0.50 and 1.60 for predicting no change"}}, "caveats": ["The learned potential treated Tm as Lu. DFT has Tm with its 4f shell in the core, so the edges leave out any 4f levels.", "The hybrid's gaps of these glasses can miss those of real films by about 2 eV either way. Silica's is 9.9 eV against a measured 8.9 (Afanas'ev and Stesmans, 2000), and MgO's barriers on GaN are 2.3 eV for holes and 0.1 for electrons, against a measured 1.2 and 2.8 (Supardan and colleagues, 2019)."], "caution": "Some of these results are doubtful; see the notes after them.", "quench_ps": 13.8, "barriers_ev": {"electrons": 1.978, "holes": 0.159}, "r2scan_gap_at_one_k_point_ev": 1.758, "largest_force_left_ev_angstrom": 0.682, "structure_from_learned_potential": {"lattice_angstrom": [[9.567, 5.524, 0.0], [-9.567, 5.524, 0.0], [0.0, 0.0, 46.561]], "sites_fractional": [["Ga", 0.9995, 0.4975, 0.6045], ["Ga", 0.1638, 0.832, 0.5953], ["Ga", 0.0038, 0.0042, 0.6036], ["Ga", 0.1612, 0.334, 0.6049], ["Ga", 0.3465, 0.6744, 0.6024], ["Ga", 0.3278, 0.1639, 0.6063], ["Ga", 0.4944, 0.4952, 0.5916], ["Ga", 0.6724, 0.8402, 0.6012], ["Ga", 0.4993, 0.0059, 0.6035], ["Ga", 0.6641, 0.3458, 0.6023], ["Ga", 0.8336, 0.6677, 0.6041], ["Ga", 0.8261, 0.1688, 0.6033], ["N", 0.1706, 0.6665, 0.5901], ["N", 0.3307, 0.0011, 0.5892], ["N", 0.1687, 0.1722, 0.5898], ["N", 0.3274, 0.4987, 0.5881], ["N", 0.5061, 0.8434, 0.5883], ["N", 0.4901, 0.3258, 0.5873], ["N", 0.665, 0.6653, 0.5888], ["N", 0.8388, 0.0074, 0.5887], ["N", 0.6618, 0.174, 0.589], ["N", 0.838, 0.5055, 0.5891], ["N", 0.9975, 0.834, 0.5883], ["N", 0.997, 0.3326, 0.5894], ["Ga", 0.1665, 0.6645, 0.5466], ["Ga", 0.3351, 0.0023, 0.5465], ["Ga", 0.1676, 0.1679, 0.5478], ["Ga", 0.329, 0.499, 0.5456], ["Ga", 0.5011, 0.8354, 0.5466], ["Ga", 0.4988, 0.329, 0.5454], ["Ga", 0.6693, 0.6691, 0.5458], ["Ga", 0.8352, 0.0024, 0.5469], ["Ga", 0.6665, 0.1675, 0.5471], ["Ga", 0.8344, 0.5007, 0.5472], ["Ga", 0.9981, 0.8338, 0.546], ["Ga", 0.9993, 0.3326, 0.5474], ["N", 0.0, 0.5, 0.5331], ["N", 0.1667, 0.8333, 0.5331], ["N", 0.0, 0.0, 0.5331], ["N", 0.1667, 0.3333, 0.5331], ["N", 0.3333, 0.6667, 0.5331], ["N", 0.3333, 0.1667, 0.5331], ["N", 0.5, 0.5, 0.5331], ["N", 0.6667, 0.8333, 0.5331], ["N", 0.5, 0.0, 0.5331], ["N", 0.6667, 0.3333, 0.5331], ["N", 0.8333, 0.6667, 0.5331], ["N", 0.8333, 0.1667, 0.5331], ["Ga", 0.0, 0.5, 0.491], ["Ga", 0.1667, 0.8333, 0.491], ["Ga", 0.0, 0.0, 0.491], ["Ga", 0.1667, 0.3333, 0.491], ["Ga", 0.3333, 0.6667, 0.491], ["Ga", 0.3333, 0.1667, 0.491], ["Ga", 0.5, 0.5, 0.491], ["Ga", 0.6667, 0.8333, 0.491], ["Ga", 0.5, 0.0, 0.491], ["Ga", 0.6667, 0.3333, 0.491], ["Ga", 0.8333, 0.6667, 0.491], ["Ga", 0.8333, 0.1667, 0.491], ["N", 0.1667, 0.6667, 0.4773], ["N", 0.3333, 1.0, 0.4773], ["N", 0.1667, 0.1667, 0.4773], ["N", 0.3333, 0.5, 0.4773], ["N", 0.5, 0.8333, 0.4773], ["N", 0.5, 0.3333, 0.4773], ["N", 0.6667, 0.6667, 0.4773], ["N", 0.8333, 1.0, 0.4773], ["N", 0.6667, 0.1667, 0.4773], ["N", 0.8333, 0.5, 0.4773], ["N", 0.0, 0.8333, 0.4773], ["N", 1.0, 0.3333, 0.4773], ["Ga", 0.1667, 0.6667, 0.4353], ["Ga", 0.3333, 1.0, 0.4353], ["Ga", 0.1667, 0.1667, 0.4353], ["Ga", 0.3333, 0.5, 0.4353], ["Ga", 0.5, 0.8333, 0.4353], ["Ga", 0.5, 0.3333, 0.4353], ["Ga", 0.6667, 0.6667, 0.4353], ["Ga", 0.8333, 1.0, 0.4353], ["Ga", 0.6667, 0.1667, 0.4353], ["Ga", 0.8333, 0.5, 0.4353], ["Ga", 0.0, 0.8333, 0.4353], ["Ga", 1.0, 0.3333, 0.4353], ["N", 0.0, 0.5, 0.4215], ["N", 0.1667, 0.8333, 0.4215], ["N", 0.0, 0.0, 0.4215], ["N", 0.1667, 0.3333, 0.4215], ["N", 0.3333, 0.6667, 0.4215], ["N", 0.3333, 0.1667, 0.4215], ["N", 0.5, 0.5, 0.4215], ["N", 0.6667, 0.8333, 0.4215], ["N", 0.5, 0.0, 0.4215], ["N", 0.6667, 0.3333, 0.4215], ["N", 0.8333, 0.6667, 0.4215], ["N", 0.8333, 0.1667, 0.4215], ["Ga", 0.0, 0.5, 0.3795], ["Ga", 0.1667, 0.8333, 0.3795], ["Ga", 0.0, 0.0, 0.3795], ["Ga", 0.1667, 0.3333, 0.3795], ["Ga", 0.3333, 0.6667, 0.3795], ["Ga", 0.3333, 0.1667, 0.3795], ["Ga", 0.5, 0.5, 0.3795], ["Ga", 0.6667, 0.8333, 0.3795], ["Ga", 0.5, 0.0, 0.3795], ["Ga", 0.6667, 0.3333, 0.3795], ["Ga", 0.8333, 0.6667, 0.3795], ["Ga", 0.8333, 0.1667, 0.3795], ["N", 0.1667, 0.6667, 0.3657], ["N", 0.3333, 1.0, 0.3657], ["N", 0.1667, 0.1667, 0.3657], ["N", 0.3333, 0.5, 0.3657], ["N", 0.5, 0.8333, 0.3657], ["N", 0.5, 0.3333, 0.3657], ["N", 0.6667, 0.6667, 0.3657], ["N", 0.8333, 1.0, 0.3657], ["N", 0.6667, 0.1667, 0.3657], ["N", 0.8333, 0.5, 0.3657], ["N", 0.0, 0.8333, 0.3657], ["N", 1.0, 0.3333, 0.3657], ["H", 0.3333, 1.0, 0.3438], ["H", 0.1667, 0.1667, 0.3438], ["H", 0.3333, 0.5, 0.3438], ["H", 0.5, 0.8333, 0.3438], ["H", 0.6667, 0.6667, 0.3438], ["H", 0.6667, 0.1667, 0.3438], ["H", 0.8333, 0.5, 0.3438], ["H", 0.0, 0.8333, 0.3438], ["H", 1.0, 0.3333, 0.3438], ["Ga", 0.0003, 0.5015, 0.9972], ["Ga", 0.1661, 0.829, 0.0001], ["Ga", 0.9902, 0.0004, 0.9999], ["Ga", 0.1688, 0.3322, 0.0091], ["Ga", 0.3335, 0.6676, 0.9968], ["Ga", 0.3267, 0.157, 0.9977], ["Ga", 0.5054, 0.496, 0.9981], ["Ga", 0.6608, 0.8252, 0.0016], ["Ga", 0.5156, 0.0008, 0.9983], ["Ga", 0.6553, 0.3239, 0.9976], ["Ga", 0.8326, 0.6674, 0.0096], ["Ga", 0.8334, 0.1703, 0.0007], ["N", 0.1663, 0.6625, 0.0132], ["N", 0.3386, 0.997, 0.0118], ["N", 0.1627, 0.1607, 0.014], ["N", 0.3382, 0.5009, 0.0121], ["N", 0.4961, 0.8281, 0.0141], ["N", 0.4919, 0.3257, 0.0129], ["N", 0.6625, 0.6601, 0.0159], ["N", 0.8259, 0.9982, 0.0145], ["N", 0.6691, 0.1711, 0.0145], ["N", 0.8279, 0.4954, 0.0122], ["N", 0.0002, 0.837, 0.0143], ["N", 0.003, 0.3369, 0.0143], ["Ga", 0.1672, 0.6659, 0.055], ["Ga", 0.3355, 0.0002, 0.0546], ["Ga", 0.1669, 0.1638, 0.0567], ["Ga", 0.3369, 0.5036, 0.0559], ["Ga", 0.4989, 0.8332, 0.0556], ["Ga", 0.4991, 0.3322, 0.0549], ["Ga", 0.6641, 0.666, 0.0575], ["Ga", 0.8322, 0.9999, 0.056], ["Ga", 0.666, 0.1667, 0.0558], ["Ga", 0.8324, 0.4961, 0.0559], ["Ga", 0.0026, 0.836, 0.0569], ["Ga", 0.9982, 0.3338, 0.0567], ["N", 0.0, 0.5, 0.0695], ["N", 0.1667, 0.8333, 0.0695], ["N", 0.0, 0.0, 0.0695], ["N", 0.1667, 0.3333, 0.0695], ["N", 0.3333, 0.6667, 0.0695], ["N", 0.3333, 0.1667, 0.0695], ["N", 0.5, 0.5, 0.0695], ["N", 0.6667, 0.8333, 0.0695], ["N", 0.5, 0.0, 0.0695], ["N", 0.6667, 0.3333, 0.0695], ["N", 0.8333, 0.6667, 0.0695], ["N", 0.8333, 0.1667, 0.0695], ["Ga", 0.0, 0.5, 0.1116], ["Ga", 0.1667, 0.8333, 0.1116], ["Ga", 0.0, 0.0, 0.1116], ["Ga", 0.1667, 0.3333, 0.1116], ["Ga", 0.3333, 0.6667, 0.1116], ["Ga", 0.3333, 0.1667, 0.1116], ["Ga", 0.5, 0.5, 0.1116], ["Ga", 0.6667, 0.8333, 0.1116], ["Ga", 0.5, 0.0, 0.1116], ["Ga", 0.6667, 0.3333, 0.1116], ["Ga", 0.8333, 0.6667, 0.1116], ["Ga", 0.8333, 0.1667, 0.1116], ["N", 0.1667, 0.6667, 0.1253], ["N", 0.3333, 1.0, 0.1253], ["N", 0.1667, 0.1667, 0.1253], ["N", 0.3333, 0.5, 0.1253], ["N", 0.5, 0.8333, 0.1253], ["N", 0.5, 0.3333, 0.1253], ["N", 0.6667, 0.6667, 0.1253], ["N", 0.8333, 1.0, 0.1253], ["N", 0.6667, 0.1667, 0.1253], ["N", 0.8333, 0.5, 0.1253], ["N", 0.0, 0.8333, 0.1253], ["N", 1.0, 0.3333, 0.1253], ["Ga", 0.1667, 0.6667, 0.1673], ["Ga", 0.3333, 1.0, 0.1673], ["Ga", 0.1667, 0.1667, 0.1673], ["Ga", 0.3333, 0.5, 0.1673], ["Ga", 0.5, 0.8333, 0.1673], ["Ga", 0.5, 0.3333, 0.1673], ["Ga", 0.6667, 0.6667, 0.1673], ["Ga", 0.8333, 1.0, 0.1673], ["Ga", 0.6667, 0.1667, 0.1673], ["Ga", 0.8333, 0.5, 0.1673], ["Ga", 0.0, 0.8333, 0.1673], ["Ga", 1.0, 0.3333, 0.1673], ["N", 0.0, 0.5, 0.1811], ["N", 0.1667, 0.8333, 0.1811], ["N", 0.0, 0.0, 0.1811], ["N", 0.1667, 0.3333, 0.1811], ["N", 0.3333, 0.6667, 0.1811], ["N", 0.3333, 0.1667, 0.1811], ["N", 0.5, 0.5, 0.1811], ["N", 0.6667, 0.8333, 0.1811], ["N", 0.5, 0.0, 0.1811], ["N", 0.6667, 0.3333, 0.1811], ["N", 0.8333, 0.6667, 0.1811], ["N", 0.8333, 0.1667, 0.1811], ["Ga", 0.0, 0.5, 0.2231], ["Ga", 0.1667, 0.8333, 0.2231], ["Ga", 0.0, 0.0, 0.2231], ["Ga", 0.1667, 0.3333, 0.2231], ["Ga", 0.3333, 0.6667, 0.2231], ["Ga", 0.3333, 0.1667, 0.2231], ["Ga", 0.5, 0.5, 0.2231], ["Ga", 0.6667, 0.8333, 0.2231], ["Ga", 0.5, 0.0, 0.2231], ["Ga", 0.6667, 0.3333, 0.2231], ["Ga", 0.8333, 0.6667, 0.2231], ["Ga", 0.8333, 0.1667, 0.2231], ["N", 0.1667, 0.6667, 0.2369], ["N", 0.3333, 1.0, 0.2369], ["N", 0.1667, 0.1667, 0.2369], ["N", 0.3333, 0.5, 0.2369], ["N", 0.5, 0.8333, 0.2369], ["N", 0.5, 0.3333, 0.2369], ["N", 0.6667, 0.6667, 0.2369], ["N", 0.8333, 1.0, 0.2369], ["N", 0.6667, 0.1667, 0.2369], ["N", 0.8333, 0.5, 0.2369], ["N", 0.0, 0.8333, 0.2369], ["N", 1.0, 0.3333, 0.2369], ["H", 0.3333, 1.0, 0.2588], ["H", 0.1667, 0.1667, 0.2588], ["H", 0.3333, 0.5, 0.2588], ["H", 0.5, 0.8333, 0.2588], ["H", 0.6667, 0.6667, 0.2588], ["H", 0.6667, 0.1667, 0.2588], ["H", 0.8333, 0.5, 0.2588], ["H", 0.0, 0.8333, 0.2588], ["H", 1.0, 0.3333, 0.2588], ["O", 0.6905, 0.8147, 0.8364], ["O", 0.785, 0.1362, 0.8453], ["Tm", 0.7885, 0.786, 0.8796], ["Sr", 0.9532, 0.9127, 0.8093], ["Tm", 0.8332, 0.7153, 0.7441], ["Tm", 0.3203, 0.9597, 0.6772], ["O", 0.8106, 0.3973, 0.6908], ["O", 0.8983, 0.7406, 0.6993], ["Sr", 0.6344, 0.2621, 0.8644], ["Sr", 0.0426, 0.6766, 0.8758], ["Tm", 0.638, 0.2392, 0.6652], ["O", 0.5587, 0.3674, 0.8237], ["O", 0.9812, 0.4893, 0.9589], ["O", 0.3338, 0.4228, 0.9208], ["O", 0.8438, 0.689, 0.643], ["Tm", 0.223, 0.0461, 0.8683], ["O", 0.871, 0.677, 0.8446], ["O", 0.4393, 0.8649, 0.6959], ["O", 0.3375, 0.6263, 0.8791], ["Tm", 0.9414, 0.6041, 0.8018], ["Tm", 0.6521, 0.5887, 0.8311], ["O", 0.5562, 0.0785, 0.9016], ["O", 0.3966, 0.6716, 0.6393], ["Sr", 0.5068, 0.6796, 0.7834], ["Sr", 0.4992, 0.3593, 0.7256], ["Sr", 0.9838, 0.2932, 0.8005], ["O", 0.9638, 0.1013, 0.6873], ["O", 0.6616, 0.7893, 0.9637], ["O", 0.3739, 0.5362, 0.6928], ["O", 0.0651, 0.5495, 0.8302], ["O", 0.0101, 0.4896, 0.6437], ["O", 0.206, 0.9357, 0.9055], ["Tm", 0.9605, 0.1638, 0.8683], ["Tm", 0.4329, 0.3014, 0.9327], ["Sr", 0.0813, 0.3654, 0.9373], ["O", 0.605, 0.6151, 0.7393], ["O", 0.9827, 0.932, 0.7527], ["O", 0.0819, 0.449, 0.7017], ["Tm", 0.9293, 0.2741, 0.6764], ["Sr", 0.8108, 0.5457, 0.9404], ["O", 0.5763, 0.0078, 0.9609], ["O", 0.6383, 0.2519, 0.7452], ["O", 0.7886, 0.3916, 0.9033], ["O", 0.7832, 0.1635, 0.6419], ["O", 0.187, 0.2751, 0.7753], ["Tm", 0.1738, 0.1868, 0.669], ["Tm", 0.7145, 0.2119, 0.9303], ["O", 0.844, 0.0458, 0.791], ["O", 0.239, 0.2314, 0.7146], ["Tm", 0.8535, 0.3837, 0.7384], ["O", 0.5385, 0.4998, 0.9589], ["O", 0.235, 0.0759, 0.8214], ["O", 0.4147, 0.7863, 0.8182], ["Tm", 0.2681, 0.5867, 0.8369], ["Tm", 0.604, 0.2664, 0.79], ["O", 0.8957, 0.1638, 0.9097], ["Tm", 0.4998, 0.6456, 0.9343], ["O", 0.8275, 0.3849, 0.789], ["O", 0.8568, 0.189, 0.9623], ["O", 0.9322, 0.5941, 0.749], ["Tm", 0.1868, 0.3889, 0.7345], ["Tm", 0.3729, 0.4378, 0.8757], ["Tm", 0.2235, 0.5755, 0.6683], ["O", 0.1284, 0.7928, 0.7889], ["Sr", 0.512, 0.8759, 0.8718], ["O", 0.9048, 0.7577, 0.9129], ["O", 0.1619, 0.3275, 0.8515], ["O", 0.7764, 0.6657, 0.7907], ["Tm", 0.9358, 0.6059, 0.6725], ["Tm", 0.4949, 0.715, 0.7205], ["Tm", 0.6695, 0.9823, 0.8143], ["O", 0.1409, 0.8147, 0.9617], ["O", 0.9953, 0.9922, 0.8668], ["O", 0.4786, 0.1634, 0.6943], ["Tm", 0.5253, 0.0446, 0.7282], ["O", 0.0378, 0.0037, 0.6418], ["O", 0.6257, 0.3074, 0.9579], ["O", 0.292, 0.1401, 0.9586], ["O", 0.5372, 0.078, 0.8105], ["O", 0.9704, 0.2891, 0.7475], ["O", 0.6418, 0.3943, 0.6389], ["O", 0.1548, 0.3412, 0.6453], ["O", 0.4059, 0.2316, 0.7708], ["Tm", 0.312, 0.9185, 0.813], ["O", 0.3855, 0.247, 0.8856], ["O", 0.2622, 0.8775, 0.8553], ["O", 0.6568, 0.8339, 0.907], ["O", 0.3471, 0.6684, 0.9574], ["Sr", 0.8358, 0.0363, 0.7387], ["O", 0.7028, 0.8457, 0.6395], ["Tm", 0.0726, 0.9201, 0.9368], ["Tm", 0.779, 0.983, 0.9419], ["Sr", 0.1805, 0.7284, 0.7407], ["O", 0.2906, 0.9722, 0.7277], ["O", 0.6771, 0.8191, 0.6936], ["Sr", 0.362, 0.895, 0.9345], ["Tm", 0.3271, 0.2892, 0.8078], ["O", 0.5712, 0.8985, 0.7521], ["O", 0.1611, 0.7386, 0.6753], ["O", 0.9665, 0.0025, 0.9609], ["O", 0.4895, 0.0129, 0.6434], ["O", 0.4132, 0.5104, 0.8233], ["O", 0.5995, 0.5728, 0.8775], ["Sr", 0.5645, 0.6, 0.6584], ["Tm", 0.6213, 0.9463, 0.6673], ["O", 0.322, 0.1482, 0.6456], ["Tm", 0.2003, 0.0866, 0.7489], ["Tm", 0.8732, 0.8768, 0.6709], ["O", 0.7126, 0.1174, 0.6977], ["O", 0.3099, 0.5974, 0.7505]]}, "structure_after_r2scan": {"lattice_angstrom": [[9.567, 5.524, 0.0], [-9.567, 5.524, 0.0], [0.0, 0.0, 46.561]], "sites_fractional": [["Ga", 0.0001, 0.4961, 0.6048], ["Ga", 0.1648, 0.8319, 0.5967], ["Ga", 0.0051, 0.0038, 0.6038], ["Ga", 0.1625, 0.3337, 0.6049], ["Ga", 0.3488, 0.6741, 0.6029], ["Ga", 0.3291, 0.1636, 0.6062], ["Ga", 0.4953, 0.4955, 0.5928], ["Ga", 0.6739, 0.8394, 0.6017], ["Ga", 0.5003, 0.0054, 0.6039], ["Ga", 0.6649, 0.3467, 0.6025], ["Ga", 0.8351, 0.6673, 0.6044], ["Ga", 0.8272, 0.1685, 0.6037], ["N", 0.1721, 0.6665, 0.5903], ["N", 0.3317, 0.0003, 0.5892], ["N", 0.1698, 0.1719, 0.5897], ["N", 0.3286, 0.4986, 0.588], ["N", 0.5083, 0.8436, 0.5884], ["N", 0.4914, 0.3268, 0.5873], ["N", 0.6663, 0.6651, 0.5887], ["N", 0.8398, 0.0072, 0.5888], ["N", 0.6628, 0.1744, 0.5892], ["N", 0.8392, 0.5052, 0.589], ["N", 0.9988, 0.8338, 0.5883], ["N", 0.9978, 0.3316, 0.5893], ["Ga", 0.1667, 0.6648, 0.5471], ["Ga", 0.3349, 0.0019, 0.5469], ["Ga", 0.1676, 0.168, 0.548], ["Ga", 0.3294, 0.4988, 0.546], ["Ga", 0.5015, 0.8356, 0.547], ["Ga", 0.4987, 0.3294, 0.5458], ["Ga", 0.6692, 0.6688, 0.5462], ["Ga", 0.8354, 0.0025, 0.5473], ["Ga", 0.6665, 0.1676, 0.5476], ["Ga", 0.8347, 0.5007, 0.5475], ["Ga", 0.9985, 0.8338, 0.5465], ["Ga", 0.9993, 0.3324, 0.5477], ["N", 0.0, 0.5, 0.5331], ["N", 0.1667, 0.8333, 0.5331], ["N", 0.0, 0.0, 0.5331], ["N", 0.1667, 0.3333, 0.5331], ["N", 0.3333, 0.6667, 0.5331], ["N", 0.3333, 0.1667, 0.5331], ["N", 0.5, 0.5, 0.5331], ["N", 0.6667, 0.8333, 0.5331], ["N", 0.5, 0.0, 0.5331], ["N", 0.6667, 0.3333, 0.5331], ["N", 0.8333, 0.6667, 0.5331], ["N", 0.8333, 0.1667, 0.5331], ["Ga", 0.0, 0.5, 0.491], ["Ga", 0.1667, 0.8333, 0.491], ["Ga", 0.0, 0.0, 0.491], ["Ga", 0.1667, 0.3333, 0.491], ["Ga", 0.3333, 0.6667, 0.491], ["Ga", 0.3333, 0.1667, 0.491], ["Ga", 0.5, 0.5, 0.491], ["Ga", 0.6667, 0.8333, 0.491], ["Ga", 0.5, 0.0, 0.491], ["Ga", 0.6667, 0.3333, 0.491], ["Ga", 0.8333, 0.6667, 0.491], ["Ga", 0.8333, 0.1667, 0.491], ["N", 0.1667, 0.6667, 0.4773], ["N", 0.3333, 1.0, 0.4773], ["N", 0.1667, 0.1667, 0.4773], ["N", 0.3333, 0.5, 0.4773], ["N", 0.5, 0.8333, 0.4773], ["N", 0.5, 0.3333, 0.4773], ["N", 0.6667, 0.6667, 0.4773], ["N", 0.8333, 1.0, 0.4773], ["N", 0.6667, 0.1667, 0.4773], ["N", 0.8333, 0.5, 0.4773], ["N", 0.0, 0.8333, 0.4773], ["N", 1.0, 0.3333, 0.4773], ["Ga", 0.1667, 0.6667, 0.4353], ["Ga", 0.3333, 1.0, 0.4353], ["Ga", 0.1667, 0.1667, 0.4353], ["Ga", 0.3333, 0.5, 0.4353], ["Ga", 0.5, 0.8333, 0.4353], ["Ga", 0.5, 0.3333, 0.4353], ["Ga", 0.6667, 0.6667, 0.4353], ["Ga", 0.8333, 1.0, 0.4353], ["Ga", 0.6667, 0.1667, 0.4353], ["Ga", 0.8333, 0.5, 0.4353], ["Ga", 0.0, 0.8333, 0.4353], ["Ga", 1.0, 0.3333, 0.4353], ["N", 0.0, 0.5, 0.4215], ["N", 0.1667, 0.8333, 0.4215], ["N", 0.0, 0.0, 0.4215], ["N", 0.1667, 0.3333, 0.4215], ["N", 0.3333, 0.6667, 0.4215], ["N", 0.3333, 0.1667, 0.4215], ["N", 0.5, 0.5, 0.4215], ["N", 0.6667, 0.8333, 0.4215], ["N", 0.5, 0.0, 0.4215], ["N", 0.6667, 0.3333, 0.4215], ["N", 0.8333, 0.6667, 0.4215], ["N", 0.8333, 0.1667, 0.4215], ["Ga", 0.0, 0.5, 0.3795], ["Ga", 0.1667, 0.8333, 0.3795], ["Ga", 0.0, 0.0, 0.3795], ["Ga", 0.1667, 0.3333, 0.3795], ["Ga", 0.3333, 0.6667, 0.3795], ["Ga", 0.3333, 0.1667, 0.3795], ["Ga", 0.5, 0.5, 0.3795], ["Ga", 0.6667, 0.8333, 0.3795], ["Ga", 0.5, 0.0, 0.3795], ["Ga", 0.6667, 0.3333, 0.3795], ["Ga", 0.8333, 0.6667, 0.3795], ["Ga", 0.8333, 0.1667, 0.3795], ["N", 0.1667, 0.6667, 0.3657], ["N", 0.3333, 1.0, 0.3657], ["N", 0.1667, 0.1667, 0.3657], ["N", 0.3333, 0.5, 0.3657], ["N", 0.5, 0.8333, 0.3657], ["N", 0.5, 0.3333, 0.3657], ["N", 0.6667, 0.6667, 0.3657], ["N", 0.8333, 1.0, 0.3657], ["N", 0.6667, 0.1667, 0.3657], ["N", 0.8333, 0.5, 0.3657], ["N", 0.0, 0.8333, 0.3657], ["N", 1.0, 0.3333, 0.3657], ["H", 0.3333, 1.0, 0.3438], ["H", 0.1667, 0.1667, 0.3438], ["H", 0.3333, 0.5, 0.3438], ["H", 0.5, 0.8333, 0.3438], ["H", 0.6667, 0.6667, 0.3438], ["H", 0.6667, 0.1667, 0.3438], ["H", 0.8333, 0.5, 0.3438], ["H", 0.0, 0.8333, 0.3438], ["H", 1.0, 0.3333, 0.3438], ["Ga", 0.997, 0.4989, 0.9963], ["Ga", 0.1718, 0.8284, 0.9996], ["Ga", 0.9894, 0.9971, 0.0003], ["Ga", 0.1672, 0.3302, 0.0089], ["Ga", 0.332, 0.6619, 0.996], ["Ga", 0.3243, 0.1577, 0.9995], ["Ga", 0.506, 0.4943, 0.9968], ["Ga", 0.6573, 0.8223, 0.001], ["Ga", 0.5125, 0.9981, 0.9971], ["Ga", 0.6519, 0.3196, 0.9964], ["Ga", 0.8324, 0.6658, 0.0087], ["Ga", 0.8326, 0.1679, 0.0007], ["N", 0.165, 0.6586, 0.0129], ["N", 0.3393, 0.9974, 0.0125], ["N", 0.1583, 0.1587, 0.0152], ["N", 0.3386, 0.4976, 0.0123], ["N", 0.4927, 0.8253, 0.0137], ["N", 0.4928, 0.3256, 0.013], ["N", 0.6628, 0.6592, 0.0155], ["N", 0.8241, 0.9948, 0.0145], ["N", 0.6671, 0.1682, 0.014], ["N", 0.8253, 0.4925, 0.012], ["N", 0.0027, 0.8339, 0.0138], ["N", 0.0018, 0.3362, 0.0143], ["Ga", 0.167, 0.6651, 0.0545], ["Ga", 0.3357, 0.9999, 0.0545], ["Ga", 0.1662, 0.164, 0.0569], ["Ga", 0.3372, 0.5033, 0.0554], ["Ga", 0.4981, 0.833, 0.055], ["Ga", 0.4996, 0.3326, 0.0546], ["Ga", 0.6641, 0.6658, 0.0569], ["Ga", 0.8316, 0.9994, 0.0557], ["Ga", 0.6654, 0.1665, 0.0552], ["Ga", 0.8319, 0.4957, 0.0553], ["Ga", 0.0029, 0.8355, 0.0563], ["Ga", 0.9982, 0.334, 0.0563], ["N", 0.0, 0.5, 0.0695], ["N", 0.1667, 0.8333, 0.0695], ["N", 0.0, 0.0, 0.0695], ["N", 0.1667, 0.3333, 0.0695], ["N", 0.3333, 0.6667, 0.0695], ["N", 0.3333, 0.1667, 0.0695], ["N", 0.5, 0.5, 0.0695], ["N", 0.6667, 0.8333, 0.0695], ["N", 0.5, 0.0, 0.0695], ["N", 0.6667, 0.3333, 0.0695], ["N", 0.8333, 0.6667, 0.0695], ["N", 0.8333, 0.1667, 0.0695], ["Ga", 0.0, 0.5, 0.1116], ["Ga", 0.1667, 0.8333, 0.1116], ["Ga", 0.0, 0.0, 0.1116], ["Ga", 0.1667, 0.3333, 0.1116], ["Ga", 0.3333, 0.6667, 0.1116], ["Ga", 0.3333, 0.1667, 0.1116], ["Ga", 0.5, 0.5, 0.1116], ["Ga", 0.6667, 0.8333, 0.1116], ["Ga", 0.5, 0.0, 0.1116], ["Ga", 0.6667, 0.3333, 0.1116], ["Ga", 0.8333, 0.6667, 0.1116], ["Ga", 0.8333, 0.1667, 0.1116], ["N", 0.1667, 0.6667, 0.1253], ["N", 0.3333, 1.0, 0.1253], ["N", 0.1667, 0.1667, 0.1253], ["N", 0.3333, 0.5, 0.1253], ["N", 0.5, 0.8333, 0.1253], ["N", 0.5, 0.3333, 0.1253], ["N", 0.6667, 0.6667, 0.1253], ["N", 0.8333, 1.0, 0.1253], ["N", 0.6667, 0.1667, 0.1253], ["N", 0.8333, 0.5, 0.1253], ["N", 0.0, 0.8333, 0.1253], ["N", 1.0, 0.3333, 0.1253], ["Ga", 0.1667, 0.6667, 0.1673], ["Ga", 0.3333, 1.0, 0.1673], ["Ga", 0.1667, 0.1667, 0.1673], ["Ga", 0.3333, 0.5, 0.1673], ["Ga", 0.5, 0.8333, 0.1673], ["Ga", 0.5, 0.3333, 0.1673], ["Ga", 0.6667, 0.6667, 0.1673], ["Ga", 0.8333, 1.0, 0.1673], ["Ga", 0.6667, 0.1667, 0.1673], ["Ga", 0.8333, 0.5, 0.1673], ["Ga", 0.0, 0.8333, 0.1673], ["Ga", 1.0, 0.3333, 0.1673], ["N", 0.0, 0.5, 0.1811], ["N", 0.1667, 0.8333, 0.1811], ["N", 0.0, 0.0, 0.1811], ["N", 0.1667, 0.3333, 0.1811], ["N", 0.3333, 0.6667, 0.1811], ["N", 0.3333, 0.1667, 0.1811], ["N", 0.5, 0.5, 0.1811], ["N", 0.6667, 0.8333, 0.1811], ["N", 0.5, 0.0, 0.1811], ["N", 0.6667, 0.3333, 0.1811], ["N", 0.8333, 0.6667, 0.1811], ["N", 0.8333, 0.1667, 0.1811], ["Ga", 0.0, 0.5, 0.2231], ["Ga", 0.1667, 0.8333, 0.2231], ["Ga", 0.0, 0.0, 0.2231], ["Ga", 0.1667, 0.3333, 0.2231], ["Ga", 0.3333, 0.6667, 0.2231], ["Ga", 0.3333, 0.1667, 0.2231], ["Ga", 0.5, 0.5, 0.2231], ["Ga", 0.6667, 0.8333, 0.2231], ["Ga", 0.5, 0.0, 0.2231], ["Ga", 0.6667, 0.3333, 0.2231], ["Ga", 0.8333, 0.6667, 0.2231], ["Ga", 0.8333, 0.1667, 0.2231], ["N", 0.1667, 0.6667, 0.2369], ["N", 0.3333, 1.0, 0.2369], ["N", 0.1667, 0.1667, 0.2369], ["N", 0.3333, 0.5, 0.2369], ["N", 0.5, 0.8333, 0.2369], ["N", 0.5, 0.3333, 0.2369], ["N", 0.6667, 0.6667, 0.2369], ["N", 0.8333, 1.0, 0.2369], ["N", 0.6667, 0.1667, 0.2369], ["N", 0.8333, 0.5, 0.2369], ["N", 0.0, 0.8333, 0.2369], ["N", 1.0, 0.3333, 0.2369], ["H", 0.3333, 1.0, 0.2588], ["H", 0.1667, 0.1667, 0.2588], ["H", 0.3333, 0.5, 0.2588], ["H", 0.5, 0.8333, 0.2588], ["H", 0.6667, 0.6667, 0.2588], ["H", 0.6667, 0.1667, 0.2588], ["H", 0.8333, 0.5, 0.2588], ["H", 0.0, 0.8333, 0.2588], ["H", 1.0, 0.3333, 0.2588], ["O", 0.6996, 0.8143, 0.8361], ["O", 0.7761, 0.1227, 0.8466], ["Tm", 0.8077, 0.7846, 0.8795], ["Sr", 0.9592, 0.9115, 0.8091], ["Tm", 0.8323, 0.7116, 0.7445], ["Tm", 0.321, 0.9543, 0.6777], ["O", 0.8075, 0.3939, 0.6909], ["O", 0.9021, 0.7378, 0.6996], ["Sr", 0.6289, 0.2484, 0.863], ["Sr", 0.0114, 0.6259, 0.876], ["Tm", 0.6367, 0.2376, 0.665], ["O", 0.5663, 0.3686, 0.8214], ["O", 0.9701, 0.4832, 0.958], ["O", 0.3348, 0.3985, 0.9204], ["O", 0.8491, 0.6889, 0.643], ["Tm", 0.2174, 0.0377, 0.8693], ["O", 0.8732, 0.6721, 0.8453], ["O", 0.443, 0.8622, 0.6961], ["O", 0.3582, 0.6314, 0.8858], ["Tm", 0.9469, 0.6005, 0.8011], ["Tm", 0.6576, 0.5893, 0.8307], ["O", 0.5708, 0.0757, 0.9012], ["O", 0.4032, 0.6694, 0.6392], ["Sr", 0.4855, 0.6663, 0.7851], ["Sr", 0.5036, 0.3542, 0.726], ["Sr", 0.0014, 0.2985, 0.7993], ["O", 0.9691, 0.1004, 0.6871], ["O", 0.6468, 0.7833, 0.9633], ["O", 0.3742, 0.5314, 0.6936], ["O", 0.0676, 0.5424, 0.8311], ["O", 0.0104, 0.485, 0.6435], ["O", 0.262, 0.0175, 0.9128], ["Tm", 0.9589, 0.1638, 0.8687], ["Tm", 0.4119, 0.2558, 0.9297], ["Sr", 0.0966, 0.3792, 0.9357], ["O", 0.6012, 0.6082, 0.7407], ["O", 0.9856, 0.9289, 0.7533], ["O", 0.0815, 0.4519, 0.7016], ["Tm", 0.9267, 0.2686, 0.6779], ["Sr", 0.7943, 0.5401, 0.938], ["O", 0.5709, 0.0016, 0.9601], ["O", 0.6453, 0.2493, 0.7449], ["O", 0.7988, 0.3942, 0.9012], ["O", 0.7856, 0.1624, 0.6421], ["O", 0.2059, 0.2843, 0.7744], ["Tm", 0.18, 0.1885, 0.6689], ["Tm", 0.7291, 0.2163, 0.9292], ["O", 0.8604, 0.0537, 0.7919], ["O", 0.245, 0.2284, 0.7144], ["Tm", 0.861, 0.3831, 0.7383], ["O", 0.5449, 0.4972, 0.9584], ["O", 0.2359, 0.0708, 0.8225], ["O", 0.4142, 0.7784, 0.8218], ["Tm", 0.2688, 0.5823, 0.843], ["Tm", 0.6116, 0.2582, 0.79], ["O", 0.9005, 0.1681, 0.9104], ["Tm", 0.4946, 0.6302, 0.9319], ["O", 0.8372, 0.3798, 0.7885], ["O", 0.8603, 0.1846, 0.9627], ["O", 0.9359, 0.5935, 0.7498], ["Tm", 0.1946, 0.3889, 0.7334], ["Tm", 0.3832, 0.4289, 0.8754], ["Tm", 0.2255, 0.5712, 0.668], ["O", 0.138, 0.79, 0.7896], ["Sr", 0.5458, 0.8763, 0.8717], ["O", 0.936, 0.7584, 0.9112], ["O", 0.1616, 0.3396, 0.856], ["O", 0.7876, 0.6652, 0.7911], ["Tm", 0.9379, 0.6019, 0.6726], ["Tm", 0.4979, 0.713, 0.7214], ["Tm", 0.6749, 0.9783, 0.8127], ["O", 0.1689, 0.8208, 0.961], ["O", 0.9976, 0.9927, 0.8681], ["O", 0.4816, 0.1601, 0.6946], ["Tm", 0.5284, 0.042, 0.7285], ["O", 0.0435, 0.0039, 0.6416], ["O", 0.6193, 0.2953, 0.9568], ["O", 0.2719, 0.1425, 0.9623], ["O", 0.5359, 0.071, 0.8128], ["O", 0.9775, 0.2845, 0.7464], ["O", 0.6423, 0.3967, 0.6388], ["O", 0.1625, 0.3442, 0.645], ["O", 0.4093, 0.2147, 0.7707], ["Tm", 0.3103, 0.9064, 0.8171], ["O", 0.3987, 0.2454, 0.8801], ["O", 0.2427, 0.8602, 0.8602], ["O", 0.6764, 0.8315, 0.907], ["O", 0.335, 0.6404, 0.9569], ["Sr", 0.8421, 0.0349, 0.7393], ["O", 0.7091, 0.8449, 0.6397], ["Tm", 0.0892, 0.9252, 0.9385], ["Tm", 0.7786, 0.9768, 0.9421], ["Sr", 0.1815, 0.7273, 0.7408], ["O", 0.2894, 0.9665, 0.7261], ["O", 0.6814, 0.8164, 0.6943], ["Sr", 0.3714, 0.8828, 0.9287], ["Tm", 0.339, 0.2828, 0.8075], ["O", 0.5757, 0.897, 0.754], ["O", 0.1643, 0.7365, 0.6731], ["O", 0.9562, 0.9795, 0.9617], ["O", 0.4914, 0.0094, 0.6435], ["O", 0.4117, 0.5041, 0.8264], ["O", 0.6101, 0.5728, 0.8783], ["Sr", 0.5704, 0.5983, 0.6599], ["Tm", 0.6246, 0.9436, 0.6675], ["O", 0.3281, 0.1494, 0.6452], ["Tm", 0.2049, 0.082, 0.7486], ["Tm", 0.8783, 0.8756, 0.6713], ["O", 0.7149, 0.1139, 0.6981], ["O", 0.308, 0.5982, 0.7499]]}, "definitions": "The barrier for holes is the channel's valence edge less the insulator's, and that for electrons is the insulator's conduction edge less the channel's. By our own rule, the glass's valence edge passes over one filled level for every 20 anions, which in oxides usually puts it 0.2 to 0.7 eV under the highest, and with nitrogen can put it further. Its conduction edge passes over up to as many empty levels that are spread over fewer than ten atoms.", "notes_on_the_results": {"known_limit": "Against 12 measured cases on GaN and SiC, ten of this method's conduction edges were within about 0.8 eV, as often high as low. MgO's was about 3 eV too low, and that of an oxide of Al and Ti 1.5 eV too high. So a change in the barrier for electrons between insulators was no better than predicting none. Where our DFT code holds a lanthanide's 4f shell in the core, it uses pslibrary's PAW files with an added f projector. That projector was set by agreement with VASP, so a repeat in VASP isn't wholly independent. "}, "run_times": ["r²SCAN and HSE06 on the channel's crystal in our DFT code (4 atoms): 11 s on 16 vCPUs (Intel Xeon).", "melt, quench and vibrations of the glass with PET-MAD, 6 runs (101 atoms): 1,858 to 2,205 s each on 4 vCPUs (AMD EPYC).", "r²SCAN relaxation of the glass in our DFT code, 6 runs (101 atoms): 130 to 742 s each on 16 vCPUs (AMD EPYC, Intel Xeon).", "levels of the glass in our DFT code, once with HSE06 and twice with dielectric-dependent PBE0, 6 runs (101 atoms): 236 to 403 s each on 16 vCPUs (AMD EPYC, Intel Xeon).", "melt and quench of the insulator on the channel with PET-MAD, 10 runs (278 atoms): 1,214 to 5,338 s each on 16 vCPUs (AMD EPYC, Intel Xeon).", "r²SCAN relaxation of the stack in our DFT code, 10 runs (368 atoms): 481 to 932 s each on 16 vCPUs (AMD EPYC, Intel Xeon)."]}